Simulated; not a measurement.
{"formula": "BaMg5Si3", "space_group": "Cmcm", "property": "Seebeck coefficient against doping and temperature", "of": {"carriers": "holes"}, "method": {"name": "Boltzmann equation at a constant relaxation time, on r²SCAN's bands with spin–orbit coupling", "program": "The DFT code and BoltzTraP2 26.3.1", "known_error": "In our tests on six undoped semimetals at 300 K, it had the wrong sign in four, and missed the measured coefficients by 9 to 177 μV/K. In later tests with the DFT code on ScAs and WSi₂, whose bands overlap by over 1 eV, it had the right signs, and missed their small coefficients by up to 7 μV/K. In our tests on 18 doped crystals with gaps under 1 eV in r²SCAN, it missed 76 measured coefficients by 24 μV/K in the median, and nine in ten by under 100. Our checks add no k-points between the lines that a note describes, so a value can occasionally be off by several times what they show, above all where many bands cross near an edge, as in a supercell."}, "notes": ["Each mass is that of one parabolic band with as many holes and the same conductivity or Seebeck coefficient. Those are of the holes alone, and count the undoped crystal's own among them.", "The values without an axis are for grains of all orientations side by side.", "While one sign of carrier conducts, the coefficient depends on how the relaxation time changes with energy, and not on its length. The second set of values has scattering in proportion to the density of states, which in doped crystals missed measurements by more, nearly always falling short, and sometimes had the wrong sign. Among undoped semimetals it had the measured sign in CoSi, NbP, NbAs, TaAs and ScAs, but on r²SCAN's bands not in Fe₂VAl.", "Doping only moves the Fermi level in the static crystal's bands, which is crude at 10²¹ per cm³. Phonon drag and polarons are left out, and whether the crystal can be so doped or so heated isn't calculated."], "caution": "Some of these results are doubtful; see the notes after them.", "values": {"net_doping_per_cm3": [1e+18, 1e+19, 1e+20, 1e+21], "seebeck_coefficient_microvolt_per_K": {"300 K": [13, 48, 101, 32], "600 K": [-1, 14, 104, 63], "900 K": [-8, -1, 62, 90]}, "seebeck_coefficient_with_scattering_by_density_of_states_microvolt_per_K": {"300 K": [10, 29, 50, -1], "600 K": [-9, -2, 43, 8], "900 K": [-15, -12, 13, 20]}, "seebeck_coefficient_by_axis_microvolt_per_K": {"a": {"300 K": [-140, -108, 133, 43], "600 K": [-118, -105, 57, 83], "900 K": [-104, -98, -17, 112]}, "b": {"300 K": [110, 124, 94, 20], "600 K": [95, 103, 126, 45], "900 K": [82, 86, 114, 69]}, "c": {"300 K": [-52, -18, 100, 47], "600 K": [-34, -21, 88, 81], "900 K": [-13, -6, 58, 107]}}, "conductivity_over_relaxation_time_1e18_per_ohm_m_s": {"300 K": [3.0, 3.2, 8.7, 55], "600 K": [7.8, 7.8, 10, 53], "900 K": [14, 14, 15, 50]}, "conductivity_over_relaxation_time_by_axis_1e18_per_ohm_m_s": {"a": {"300 K": [2.4, 2.1, 3.7, 53], "600 K": [8.0, 7.7, 7.2, 51], "900 K": [16, 16, 15, 49]}, "b": {"300 K": [5.0, 5.7, 19, 83], "600 K": [11, 12, 19, 80], "900 K": [18, 18, 23, 75]}, "c": {"300 K": [1.7, 1.6, 3.5, 29], "600 K": [4.0, 4.0, 4.6, 28], "900 K": [6.9, 6.9, 7.2, 27]}}, "undoped_seebeck_coefficient_microvolt_per_K": {"300 K": 8, "600 K": -2, "900 K": -9}, "undoped_seebeck_coefficient_with_scattering_by_density_of_states_microvolt_per_K": {"300 K": 8, "600 K": -9, "900 K": -16}, "undoped_seebeck_coefficient_by_axis_microvolt_per_K": {"a": {"300 K": -143, "600 K": -120, "900 K": -105}, "b": {"300 K": 107, "600 K": 94, "900 K": 81}, "c": {"300 K": -55, "600 K": -36, "900 K": -13}}, "undoped_conductivity_over_relaxation_time_1e18_per_ohm_m_s": {"300 K": 3.0, "600 K": 7.8, "900 K": 14}, "undoped_conductivity_over_relaxation_time_by_axis_1e18_per_ohm_m_s": {"a": {"300 K": 2.5, "600 K": 8.0, "900 K": 16}, "b": {"300 K": 4.9, "600 K": 11, "900 K": 18}, "c": {"300 K": 1.7, "600 K": 4.1, "900 K": 6.9}}, "undoped_carriers_of_each_sign_per_cm3": {"300 K": 1.8e+19, "600 K": 4.9e+19, "900 K": 9.7e+19}, "fermi_level_below_the_valence_band_top_eV": {"300 K": [0.01, 0.02, 0.09, 0.33], "600 K": [0.01, 0.02, 0.07, 0.32], "900 K": [0.01, 0.01, 0.05, 0.3]}, "conductivity_mass_in_electron_masses": {"300 K": [0.31, 0.31, 0.33, 0.51], "600 K": [0.35, 0.35, 0.37, 0.53], "900 K": [0.41, 0.41, 0.42, 0.57]}, "seebeck_mass_in_electron_masses": {"300 K": [0.76, 0.77, 0.84, 1.1], "600 K": [0.86, 0.86, 0.89, 1.1], "900 K": [0.94, 0.94, 0.95, 1.1]}, "highest_power_factor_over_relaxation_time_1e10_W_per_m_K2_s": {"300 K": 9.1, "600 K": 24, "900 K": 41}, "doping_at_that_power_factor_per_cm3": {"300 K": 1e+20, "600 K": 4e+20, "900 K": 8e+20}, "seebeck_coefficient_at_that_power_factor_microvolt_per_K": {"300 K": 90, "600 K": 95, "900 K": 97}, "with_a_coefficient_of_at_least_100_microvolt_per_K": {"highest_power_factor_over_relaxation_time_1e10_W_per_m_K2_s": {"300 K": 8.8, "600 K": 24, "900 K": 41}, "doping_at_that_power_factor_per_cm3": {"300 K": 1e+20, "600 K": 3e+20, "900 K": 7e+20}, "seebeck_coefficient_at_that_power_factor_microvolt_per_K": {"300 K": 101, "600 K": 101, "900 K": 101}}, "overlap_of_these_bands_eV": 0.02}, "structure": {"cell": {"a": 4.404, "b": 14.418, "c": 13.126}, "sites": [["Ba", "4c", 0, 0.1613, 0.25], ["Mg", "4a", 0, 0, 0], ["Mg", "8f", 0, 0.1935, 0.563], ["Mg", "8f", 0, 0.4495, 0.1413], ["Si", "4c", 0, 0.9, 0.25], ["Si", "8f", 0, 0.3775, 0.549]], "relaxed_in": "r²SCAN", "starting_structure": "a calculated one from the Alexandria database"}, "ground_state": {"method": "r²SCAN", "program": "dft", "energy_above_hull_meV_per_atom": 37, "magnetic_order": "none"}, "notes_on_the_results": {"notes": ["The undoped crystal's own electrons and holes change the coefficient by 10 μV/K or more up to 10¹⁹ per cm³ at 300 K, up to 10²⁰ at 600 K and up to 10²⁰ at 900 K, and the second set's often at heavier doping and lower temperature too. Those values, of which some even have their sign reversed, hang on the overlap, and on giving electrons and holes the same relaxation time. r²SCAN can close a real gap. HSE06 gives these bands a gap of 0.07 eV.", "The bands have an overlap of 0.02 eV, against a gap or overlap of under 0.05 eV without spin–orbit coupling. A narrow gap or an overlap can change much with the method, and these results with it.", "The sums count the calculated bands' states within 1.2 eV of the band edges, with BoltzTraP2's limit on the Fermi function's argument (fd._FD_XMAX) set to 60. For the second set, our script finds the mean squared velocity at each energy in bins of 0.005 meV, on up to eight randomly shifted k-meshes.", "BoltzTraP2 interpolated the bands from 1,598 k-points that symmetry leaves distinct, and misses further points near the edges by about 1 meV. The crystal's lattice planes lie up to 13.1 Å apart, so each k-point near a band edge was put on a line of 16 across the zone, at right angles to those planes. As a check, the sums were repeated with lines of half as many, and with a Fourier series that is smoother from one line to the next, and on a coarser mesh of the interpolated bands, each time with other random shifts. That changes the given tables of Seebeck coefficients and conductivities by 4% or less, with a coefficient's size taken as at least 86 μV/K and at most 500.", "If the real crystal has a gap, even HSE06 may leave it too narrow or closed, since the structure was relaxed without one, which can move the bonds that set it.", "The undoped values hang on the overlap, and the coefficient above all on the assumption that electrons and holes have the same relaxation time.", "The highest power factor is sought among the dopings of 10¹⁷ to 10²¹ per cm³ that give the coefficient the carriers' own sign, and leave the Fermi level within 0.5 eV of the overlap. At 300, 600 and 900 K its coefficient is under 100 μV/K in size, so the carriers' own conduction of heat would leave a poor thermoelectric.", "The remaining notes are on the crystal's structure and ground state.", "The ground state's bands, in r²SCAN, touch or overlap only slightly, and that functional can close a real gap."]}, "run_times": {"this_property": ["r²SCAN+SOC single point with band energies, 4 runs (18 atoms, 180 k-points): from 65 s (bands at 28 k-points) to 3.7 min (bands at 251 k-points) on 16 vCPUs (Intel Xeon), summing to 9.5 min.", "r²SCAN+SOC single point with band energies, 5 runs (18 atoms, 180 k-points): from 98 s to 4.0 min (both of those: bands at 200 k-points) on 16 vCPUs (Intel Xeon), summing to 12 min.", "BoltzTraP2, band interpolation and Boltzmann transport, 4 runs (18 atoms, 12 bands): from 30 s to 58 s (both of those: 1,598 irreducible k-points) on 4 vCPUs (AMD EPYC), summing to 2.9 min.", "Together these used 5.8 vCPU-hours."]}}